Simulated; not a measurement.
{"formula": "Cs2CoMnS4", "space_group": "Fddd", "property": "magnetocrystalline anisotropy and orbital moments", "method": {"name": "r²SCAN with spin–orbit coupling, by second variation with a local stand-in for r²SCAN's exchange–correlation kernel in the spins' response", "program": "dft", "known_error": "On insulators with first-row d³ or high-spin d⁵ ions in our tests, it missed the measured anisotropy by up to 0.35 meV per magnetic atom."}, "notes": ["Orbital moments are means over a site's atoms, within atomic spheres, in second variation, and positive where parallel to the atom's spin.", "The finest k-mesh has 320 points, with 242 empty bands and a smearing of 0.05 eV.", "The anisotropy is for 0 K, and includes the dipolar energy. We haven't tested the orbital moments against measurements.", "The remaining notes are on the crystal's structure and ground state.", "r²SCAN's large moments can open a gap in a chalcogenide or pnictide of Fe, Co or Ni that is really a metal, as FeSe is, though a real gap may also be over twice as wide.", "r²SCAN+rVV10 can choose the wrong magnetic order, or give one to a crystal that really has none."], "caution": "Some of these results are doubtful; see the notes after them.", "values": {"anisotropy_constant_MJ_per_m3": 0.011, "anisotropy_energy_meV_per_magnetic_atom": 0.0075, "easy_axis": "b", "hard_axis": "a", "direction_is_clear_of_the_known_error": false, "orbital_moments_μB": {"spins along b": {"Co": 0.061, "Mn": 0.01}, "spins along c": {"Co": 0.061, "Mn": 0.01}}}, "structure": {"origin_choice": 2, "cell": {"a": 5.381, "b": 13.92, "c": 24.098}, "sites": [["Cs", "16g", 0.125, 0.125, 0.4474], ["Co", "8a", 0.125, 0.125, 0.125], ["Mn", "8b", 0.125, 0.125, 0.625], ["S", "32h", 0.1287, 0.2849, 0.9263]], "relaxed_in": "r²SCAN+rVV10", "starting_structure": "a calculated one from the Alexandria database"}, "ground_state": {"method": "r²SCAN+rVV10", "program": "dft", "energy_above_hull_meV_per_atom": 5, "magnetic_order": "ferrimagnetic"}, "notes_on_the_results": {"notes": ["In the calculated order, spins are opposed in all of the Co–Mn pairs at 2.69 Å. The real crystal's pattern can be another.", "Spin–orbit coupling is added to the collinear state by second variation. In r²SCAN the spin moments within atomic spheres are Co 2.39, Mn −3.09, S 0.15 μB. The magnetic atoms are taken to be those of Co and Mn. Without spin–orbit coupling, and on a rough k-mesh, the gap is about 0.2 eV.", "The easiest direction comes out as b. Spins along c cost 0.0075 meV per magnetic atom more, and along a, the hardest, 0.0470. The barrier between the first two is K = 0.0107 MJ/m³, to within about 0.0001 from the k-points and their smearing. K is less than semilocal functionals usually miss by in an insulator, so which direction is easier isn't settled.", "In meV per magnetic atom, the energy along c less that along b is made of +0.0078 from spin–orbit coupling in second variation and −0.0003 from the dipolar fields of every atom's moment, an anion's too (without a sample's shape). Half the change in each element's spin–orbit energy is Cs +0.0191, Co −0.0009, Mn −0.0019, S −0.0091. That splits what two elements cause together equally between them, and would add up to the first part if second order were exact.", "The remaining notes are on the crystal's structure and ground state.", "The crystal lies 5 meV per atom above another structure of this formula, one from our own calculations in space group Imm2."]}, "run_times": {"this_property": ["r²SCAN single point with force-theorem magnetic anisotropy, 2 runs (16 atoms, 40 k-points, spin-polarised): 28 s and 3.5 min (320-point k-mesh for the non-self-consistent bands) on 16 vCPUs.", "pymatgen, Ewald sums of magnetic dipoles: 1 s on 4 vCPUs (AMD EPYC).", "Together these used 63 vCPU-minutes."]}}